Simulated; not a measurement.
{"formula": "SrBi2Ta2O9", "space_group": "Cmc2_1", "property": "a dopant's or impurity's charge states, levels and formation energy", "of": {"defect": "Ru on Bi's site"}, "series": ["Guests on Bi's site in SrBi2Ta2O9 (Cmc2_1)", "Ru on Bi's site in different crystals"], "results": {"r²SCAN": {"method": {"name": "r²SCAN supercell at one k-point, searched from several starting structures in PBEsol, corrected for its size, and set against HSE06's band edges, with the energies of the states that are stable or nearly so from a larger supercell of 252 atoms", "program": "VASP 6.6.1 for the supercells and the alignment of the band edges, and our DFT code for the host's permittivities, gap in HSE06 and competing phases, with our own scripts for the search, the relaxations and the size correction", "known_error": "As it's run here, against 33 measured levels of 4d and 5d metals on a site (21 in Si or Ge), this method was 0.18 eV off on average, or 14% of the gap (35% at worst), and mostly too high, where guessing mid-gap is 26% off. Any that it didn't find in the gap (5) count as at its edge. That passed our mark. The tests of the method as it's run here weren't blind: the calculation, and our rules for which values count, were refined after results on those cases had been seen, though nothing was fitted to them. Formation energies were checked only for 8 interstitial 3d metals in Si, and were 0.43 eV (16%) from measured ones on average, and mostly too low.", "formation_energies": "They are VASP's, all lowered by 0.24 eV, which is our DFT code's difference from it on single points at a charge of +2, each with its own elements. That is because VASP's PAW files here are lighter. At a charge of +5 the shifted energy still lies about 0.19 eV above our DFT code's."}, "values": {"host_band_gap_in_HSE06_eV": 3.77, "stable_charges": [5, 4, 3, 2, 1, 0, -1], "further_charges_may_be_stable": true, "transition_levels": [{"charges": "+5/+4", "above_valence_band_eV": 0.6, "below_conduction_band_eV": 3.17}, {"charges": "+4/+3", "above_valence_band_eV": 1.16, "below_conduction_band_eV": 2.61}, {"charges": "+3/+2", "above_valence_band_eV": 1.35, "below_conduction_band_eV": 2.42}, {"charges": "+2/+1", "above_valence_band_eV": 1.96, "below_conduction_band_eV": 1.81}, {"charges": "+1/0", "above_valence_band_eV": 2.4, "below_conduction_band_eV": 1.36}, {"charges": "0/-1", "above_valence_band_eV": 3.08, "below_conduction_band_eV": 0.69}], "formation_energy_with_fermi_level_at_valence_band_top_eV": {"+5": -5.36, "+4": -4.75, "+3": -3.6, "+2": -2.24, "+1": -0.29, "0": 2.12, "-1": 5.2}, "formation_energy_with_fermi_level_in_mid_gap_eV": 1.52, "growth_for_these_energies": {"favours_the_defect": "most", "chemical_potentials_from_elements_at_0_K_eV": {"Ru": 0.0, "Bi": -0.68}, "in_equilibrium_with": ["elemental Ru", "solid RuO₂ from the Materials Project", "solid SrTa₂O₆ from the Materials Project"]}, "unpaired_electrons": {"+5": 0, "+4": 1, "+3": null, "+2": 3, "+1": 2, "0": 1, "-1": 0}, "capture_of_a_carrier": {"charge_before": 1, "captures": "hole", "zero_phonon_line_eV": 1.96, "relaxation_energy_eV": 0.76, "mean_phonon_energy_meV": 60, "huang_rhys_factor": 12.8, "classical_barrier_to_nonradiative_capture_eV": 0.47, "emission_peak_if_radiative_eV": 1.19, "emission_width_at_300_K_eV": 0.56}}, "bader_charges": {"method": "Bader's partition of r²SCAN's density in our DFT code, on VASP's structures and spins, in units of e. They are usually much smaller than formal charges.", "by_the_cell's_charge": {"+5": {"guest": 2.34, "atom_that_it_replaces": 1.98, "nearest_neighbours": [{"element": "O", "count": 5, "mean_charge": -0.87, "in_the_perfect_crystal": -1.24}]}, "+4": {"guest": 2.28, "atom_that_it_replaces": 1.98, "nearest_neighbours": [{"element": "O", "count": 5, "mean_charge": -0.92, "in_the_perfect_crystal": -1.24}]}, "+3": {"guest": 2.14, "atom_that_it_replaces": 1.98, "nearest_neighbours": [{"element": "O", "count": 4, "mean_charge": -0.93, "in_the_perfect_crystal": -1.23}]}, "+2": {"guest": 2.05, "atom_that_it_replaces": 1.98, "nearest_neighbours": [{"element": "O", "count": 5, "mean_charge": -1.07, "in_the_perfect_crystal": -1.24}]}, "+1": {"guest": 1.83, "atom_that_it_replaces": 1.98, "nearest_neighbours": [{"element": "O", "count": 5, "mean_charge": -1.12, "in_the_perfect_crystal": -1.24}]}, "0": {"guest": 1.56, "atom_that_it_replaces": 1.98, "nearest_neighbours": [{"element": "O", "count": 5, "mean_charge": -1.16, "in_the_perfect_crystal": -1.24}]}, "−1": {"guest": 1.2, "atom_that_it_replaces": 1.98, "nearest_neighbours": [{"element": "O", "count": 5, "mean_charge": -1.17, "in_the_perfect_crystal": -1.24}]}}}, "second_code": {"method": "Our DFT code repeated the stable states in r²SCAN as single points on VASP's structures and spins, with its own PAW files and its own energies of the elements. It then searched each for a lower electronic state, with the spin free and the atoms held. The structures, the band edges, any change in a larger supercell and any hydrogen-like estimate are taken from the first calculation, so those aren't checked.", "levels_above_valence_band": {"(+5/+4)": {"VASP_eV": 0.6, "dft_eV": 0.63, "difference_as_percent_of_the_gap": 0.7}, "(+4/+3)": {"VASP_eV": 1.16, "dft_eV": 1.21, "difference_as_percent_of_the_gap": 1.3}, "(+3/+2)": {"VASP_eV": 1.35, "dft_eV": 1.47, "difference_as_percent_of_the_gap": 3.1}, "(+2/+1)": {"VASP_eV": 1.96, "dft_eV": 2.01, "difference_as_percent_of_the_gap": 1.4}, "(+1/0)": {"VASP_eV": 2.4, "dft_eV": 2.43, "difference_as_percent_of_the_gap": 0.8}, "(0/−1)": {"VASP_eV": 3.08, "dft_eV": 3.11, "difference_as_percent_of_the_gap": 0.8}}, "formation_energy_from_the_elements_in_mid_gap": {"VASP_eV": 2.45, "dft_eV": 2.21, "difference_as_percent": -9.8}, "search_by_charge": {"+5": "It found no state more than 0.05 eV lower.", "+4": "It found no state more than 0.05 eV lower.", "+3": "It found no state more than 0.05 eV lower.", "+2": "It found no state more than 0.05 eV lower.", "+1": "It found no state more than 0.05 eV lower.", "0": "It found no state more than 0.05 eV lower.", "−1": "It found no state more than 0.05 eV lower."}}, "g0w0": {"method": "Our DFT code ran G₀W₀ from r²SCAN, without spin–orbit coupling, on the host's own cell, with a k-mesh of 5×5×2, and on the defect's closed shells, with the supercell's 112 sites and one k-point. A closed shell's quasiparticle gives the level with the atoms held, and our own code corrects that for the cell's size, taking its charge as a point. VASP's energy of the relaxation that follows is added where an electron leaves, and subtracted where one arrives. A level that takes several electrons at once is the mean of its steps. These levels weren't converged in the cell's size or checked against measurements, and a d or f level can depend strongly on the functional from which G₀W₀ starts.", "host's_gap_eV": 4.11, "levels": {"(+5/+4)": {"r²SCAN's_level_as_percent_of_HSE06's_gap": 16, "G₀W₀'s_level_above_its_valence_band_eV": 0.58, "as_percent_of_its_gap": 14, "steps": [{"from_charge": 5, "to_charge": 4, "G₀W₀'s_level_with_the_atoms_held_eV": 1.09, "r²SCAN's_relaxation_energy_eV": 0.47, "change_in_a_larger_supercell_eV": -0.04}]}, "(+4/+3)": {"r²SCAN's_level_as_percent_of_HSE06's_gap": 31, "G₀W₀'s_level_above_its_valence_band_eV": 1.11, "as_percent_of_its_gap": 27, "steps": [{"from_charge": 3, "to_charge": 4, "G₀W₀'s_level_with_the_atoms_held_eV": 0.51, "r²SCAN's_relaxation_energy_eV": 0.59, "change_in_a_larger_supercell_eV": 0.01}]}, "(0/−1)": {"r²SCAN's_level_as_percent_of_HSE06's_gap": 82, "G₀W₀'s_level_above_its_valence_band_eV": 3.39, "as_percent_of_its_gap": 82, "steps": [{"from_charge": -1, "to_charge": 0, "G₀W₀'s_level_with_the_atoms_held_eV": 2.75, "r²SCAN's_relaxation_energy_eV": 0.69, "change_in_a_larger_supercell_eV": -0.04}]}}}}, "HSE06": {"method": {"name": "HSE06 supercell at one k-point, with the atoms relaxed from where r²SCAN left them after a search in PBEsol, and also from where the other hybrid did, and corrected for its size, with r²SCAN's changes of energy in a larger supercell of 252 atoms", "program": "Our DFT code, after the semilocal runs in VASP 6.6.1, with our own scripts for the search, the relaxations and the size correction", "known_error": "As it's run here, against 33 measured levels of 4d and 5d metals on a site (21 in Si or Ge), this method was 0.12 eV off on average, or 10% of the gap (32% at worst), and mostly too high, where guessing mid-gap is 26% off. Any that it didn't find in the gap (6) count as at its edge. That passed our mark. The tests of the method as it's run here weren't blind: the calculation, and our rules for which values count, were refined after results on those cases had been seen, though nothing was fitted to them."}, "values": {"host_band_gap_eV": 3.76, "stable_charges": [5, 4, 3, 2, 1, 0, -1], "transition_levels": [{"charges": "+5/+4", "above_valence_band_eV": 0.22, "below_conduction_band_eV": 3.54}, {"charges": "+4/+3", "above_valence_band_eV": 0.79, "below_conduction_band_eV": 2.96}, {"charges": "+3/+2", "above_valence_band_eV": 1.39, "below_conduction_band_eV": 2.37}, {"charges": "+2/+1", "above_valence_band_eV": 1.72, "below_conduction_band_eV": 2.04}, {"charges": "+1/0", "above_valence_band_eV": 2.2, "below_conduction_band_eV": 1.56}, {"charges": "0/-1", "above_valence_band_eV": 2.98, "below_conduction_band_eV": 0.77}], "capture_of_a_carrier": {"charge_before": 2, "captures": "electron", "zero_phonon_line_eV": 2.04, "relaxation_energy_eV": 0.82, "mean_phonon_energy_meV": 74, "huang_rhys_factor": null, "classical_barrier_to_nonradiative_capture_eV": 0.46, "emission_peak_if_radiative_eV": 1.22, "emission_width_at_300_K_eV": 0.61}}}, "DD-RSH-CAM": {"method": {"name": "DD-RSH-CAM supercell at one k-point, with the atoms relaxed from where r²SCAN left them after a search in PBEsol, and corrected for its size, with r²SCAN's changes of energy in a larger supercell of 252 atoms", "program": "Our DFT code, after the semilocal runs in VASP 6.6.1, with our own scripts for the search, the relaxations and the size correction", "known_error": "As it's run here, against 31 measured levels of 4d and 5d metals on a site (21 in Si or Ge), this method was 0.17 eV off on average, or 13% of the gap (32% at worst), and mostly too high, where guessing mid-gap is 25% off. Any that it didn't find in the gap (6) count as at its edge. That passed our mark. It gave no value for 2 more. The tests of the method as it's run here weren't blind: the calculation, and our rules for which values count, were refined after results on those cases had been seen, though nothing was fitted to them."}, "values": {"stable_charges": null, "transition_levels": null}}}, "agreement": "The functionals r²SCAN and HSE06 agree that this defect can turn positive (a donor level) or negative (an acceptor level), and that it is stable at a charge of +5, +4, +3, +2, +1, 0 and −1. A level counts here however deep it is, and needn't dope the crystal. Further charges may be stable in r²SCAN. The defect has no settled list of charges in DD-RSH-CAM. Of the levels that can be compared, (+5/+4) differs most: r²SCAN and HSE06 put it 16% and 6% of the way up their gaps, and differ by 10% of the gap. Levels that aren't settled in DD-RSH-CAM are left out of this comparison, and may differ more. These results aren't independent: the hybrids start from r²SCAN's structures and spins, or from each other's, and try no other charge, and r²SCAN takes HSE06's band edges.", "formation_energy_from_the_elements_in_mid_gap": {"about": "The guest comes from its element at 0 K, and any atom that it replaces returns to its own, so no compound limits their chemical potentials. The Fermi level is in the middle of HSE06's gap, and each method has its own lowest charge there. The elements have r²SCAN's structures and magnetic orders in each method, but for weak moments and moves worth under 0.05 eV, and any change that r²SCAN found in a larger supercell is added in each. Unless it's noted otherwise, the r²SCAN and rev-vdW-DF2 values are VASP's, shifted by our DFT code's difference from it on single points in r²SCAN. The HSE06 value comes from the same code and supercells as its levels, with no dispersion forces. The rev-vdW-DF2 value comes from single points in VASP on r²SCAN's structures and spins, at each charge within 0.5 eV of the lowest in r²SCAN. HSE06's and rev-vdW-DF2's formation energies haven't been checked against measurements. The charge in mid-gap is +2 in r²SCAN, +1 in HSE06, +2 in rev-vdW-DF2. HSE06's value rests on elemental Ru, and a hybrid is poorly suited to a metal with partly filled d bands. The shift of VASP's values is 0.24 eV downwards.", "r²SCAN": {"program": "VASP, shifted towards our DFT code", "charge": 2, "energy_eV": 2.21}, "HSE06": {"program": "our DFT code", "charge": 1, "energy_eV": 1.86, "by_charge_with_fermi_level_at_valence_band_top_eV": {"+5": -4.14, "+4": -3.92, "+3": -3.13, "+2": -1.74, "+1": -0.02, "0": 2.18, "−1": 5.16}}, "rev-vdW-DF2": {"program": "VASP, shifted towards our DFT code", "charge": 2, "energy_eV": 2.78}, "agreement": {"on_the_sign": "they agree", "spread_eV": 0.92, "spread_as_percent_of_the_mean_size": 40}}, "explaining_quantities": {"about": "These are for the first supercell, and the charges that came out stable, except those whose energy is only an estimate. Each functional relaxes from the last one's structure, and stops once it's predicted to gain under 8 meV more (16 in r²SCAN, after its first step), so distances may be a few hundredths of an Å off its own minimum, or still the last one's. One k-point can split bonds that should be equal, by as much as 6% for a soft centre in a narrow gap, and so a splitting of that size doesn't show a real distortion. A guest's move off its site may be false too. Orbitals are Kohn–Sham ones at the supercell's one k-point, which misses the band edges, and count from that functional's own valence-band top with no correction for the cell's charge, so they aren't transition levels. The nearest atoms needn't all be bonded.", "host_band_edges_on_r²SCAN's_structure_with_the_mean_potentials_aligned": {"r²SCAN": {"valence_band_top_eV": 0.0, "conduction_band_bottom_eV": 2.92}, "HSE06": {"valence_band_top_eV": -0.57, "conduction_band_bottom_eV": 3.2}}, "host_static_permittivity_in_r²SCAN_principal_values": [65.8, 75.7, 85.4], "r²SCAN": {"moments_and_shares": "within VASP's atomic spheres", "nearest_atoms_of_the_replaced_atom_Å": {"O": [2.18, 2.27, 2.32, 2.46, 2.53, 2.61]}, "by_charge": {"+5": {"nearest_atoms_Å": {"O": [1.68, 1.77, 1.82, 1.89, 1.94, 3.38]}, "guest_off_its_site_Å": 0.65, "largest_move_of_a_host_atom_Å": 1.88, "the_cell's_moment_μB": 0, "highest_filled_orbital": {"eV": -0.09, "percent_on_the_guest": 0}, "lowest_empty_orbital": {"eV": 0.37, "percent_on_the_guest": 36}}, "+4": {"nearest_atoms_Å": {"O": [1.67, 1.79, 1.83, 1.92, 1.99, 3.39]}, "guest_off_its_site_Å": 0.63, "largest_move_of_a_host_atom_Å": 1.98, "the_cell's_moment_μB": 1, "moment_on_the_guest_μB": 0.57, "highest_filled_orbital": {"eV": 0.12, "percent_on_the_guest": 28}, "lowest_empty_orbital": {"eV": 0.87, "percent_on_the_guest": 51}}, "+3": {"is_settled": false, "nearest_atoms_Å": {"O": [1.65, 1.83, 1.87, 1.98, 2.06], "Bi": [3.4]}, "guest_off_its_site_Å": 0.61, "largest_move_of_a_host_atom_Å": 2.12, "the_cell's_moment_μB": 0, "highest_filled_orbital": {"eV": 0.61, "percent_on_the_guest": 50}, "lowest_empty_orbital": {"eV": 1.4, "percent_on_the_guest": 53}}, "+2": {"nearest_atoms_Å": {"O": [1.82, 1.95, 1.96, 1.96, 2.01, 3.17]}, "guest_off_its_site_Å": 0.53, "largest_move_of_a_host_atom_Å": 0.46, "the_cell's_moment_μB": 3, "moment_on_the_guest_μB": 1.91, "highest_filled_orbital": {"eV": 0.34, "percent_on_the_guest": 33}, "lowest_empty_orbital": {"eV": 1.66, "percent_on_the_guest": 65}}, "+1": {"nearest_atoms_Å": {"O": [1.9, 1.95, 2.01, 2.04, 2.07, 3.09]}, "guest_off_its_site_Å": 0.47, "largest_move_of_a_host_atom_Å": 0.43, "the_cell's_moment_μB": 2, "moment_on_the_guest_μB": 1.48, "highest_filled_orbital": {"eV": 1.31, "percent_on_the_guest": 68}, "lowest_empty_orbital": {"eV": 2.04, "percent_on_the_guest": 72}}, "0": {"nearest_atoms_Å": {"O": [1.98, 2.04, 2.05, 2.09, 2.11, 3.06]}, "guest_off_its_site_Å": 0.41, "largest_move_of_a_host_atom_Å": 0.35, "the_cell's_moment_μB": 1, "moment_on_the_guest_μB": 0.85, "highest_filled_orbital": {"eV": 1.73, "percent_on_the_guest": 77}, "lowest_empty_orbital": {"eV": 2.61, "percent_on_the_guest": 79}}, "-1": {"nearest_atoms_Å": {"O": [2.0, 2.11, 2.12, 2.17, 2.18, 3.12]}, "guest_off_its_site_Å": 0.47, "largest_move_of_a_host_atom_Å": 0.25, "the_cell's_moment_μB": 0, "highest_filled_orbital": {"eV": 2.53, "percent_on_the_guest": 84}, "lowest_empty_orbital": {"eV": 3.24, "percent_on_the_guest": 0}}}}, "HSE06": {"moments_and_shares": "Hirshfeld's and Voronoi's, in our DFT code", "nearest_atoms_of_the_replaced_atom_Å": {"O": [2.13, 2.23, 2.31, 2.39, 2.55]}, "by_charge": {"+5": {"nearest_atoms_Å": {"O": [1.62, 1.8, 1.82, 1.9, 2.02]}, "guest_off_its_site_Å": 0.75, "largest_move_of_a_host_atom_Å": 1.82, "the_cell's_moment_μB": 0, "highest_filled_orbital": {"eV": 0.01, "percent_on_the_guest": 14}, "lowest_empty_orbital": {"eV": 1.77, "percent_on_the_guest": 17}}, "+4": {"nearest_atoms_Å": {"O": [1.64, 1.75, 1.81, 1.9, 1.95]}, "guest_off_its_site_Å": 0.61, "largest_move_of_a_host_atom_Å": 2.09, "the_cell's_moment_μB": 1, "moment_on_the_guest_μB": 0.57, "highest_filled_orbital": {"eV": -0.04, "percent_on_the_guest": 11}, "lowest_empty_orbital": {"eV": 1.62, "percent_on_the_guest": 43}}, "+3": {"nearest_atoms_Å": {"O": [1.62, 1.79, 1.85, 1.96, 2.03]}, "guest_off_its_site_Å": 0.59, "largest_move_of_a_host_atom_Å": 2.23, "the_cell's_moment_μB": 0, "highest_filled_orbital": {"eV": 0.33, "percent_on_the_guest": 29}, "lowest_empty_orbital": {"eV": 2.36, "percent_on_the_guest": 47}}, "+2": {"nearest_atoms_Å": {"O": [1.78, 1.92, 1.92, 1.96, 2.01]}, "guest_off_its_site_Å": 0.51, "largest_move_of_a_host_atom_Å": 0.48, "the_cell's_moment_μB": 3, "moment_on_the_guest_μB": 1.92, "highest_filled_orbital": {"eV": 0.19, "percent_on_the_guest": 18}, "lowest_empty_orbital": {"eV": 2.62, "percent_on_the_guest": 56}}, "+1": {"nearest_atoms_Å": {"O": [1.86, 1.92, 2.0, 2.01, 2.06]}, "guest_off_its_site_Å": 0.44, "largest_move_of_a_host_atom_Å": 0.44, "the_cell's_moment_μB": 2, "moment_on_the_guest_μB": 1.47, "highest_filled_orbital": {"eV": 0.96, "percent_on_the_guest": 48}, "lowest_empty_orbital": {"eV": 3.14, "percent_on_the_guest": 62}}, "0": {"nearest_atoms_Å": {"O": [1.96, 2.02, 2.03, 2.08, 2.1]}, "guest_off_its_site_Å": 0.41, "largest_move_of_a_host_atom_Å": 0.34, "the_cell's_moment_μB": 1, "moment_on_the_guest_μB": 0.83, "highest_filled_orbital": {"eV": 1.37, "percent_on_the_guest": 62}, "lowest_empty_orbital": {"eV": 3.79, "percent_on_the_guest": 66}}, "-1": {"nearest_atoms_Å": {"O": [1.99, 2.1, 2.15, 2.16, 2.17]}, "guest_off_its_site_Å": 0.45, "largest_move_of_a_host_atom_Å": 0.25, "the_cell's_moment_μB": 0, "highest_filled_orbital": {"eV": 2.23, "percent_on_the_guest": 73}, "lowest_empty_orbital": {"eV": 4.1, "percent_on_the_guest": 0}}}}}, "structure": {"host": {"relaxed_in": "r²SCAN", "relaxed_by": "our DFT code", "cell": {"a": 25.143, "b": 5.553, "c": 5.558}, "sites": [["Sr", "4a", 0, 0.2478, 0], ["Bi", "8b", 0.1999, 0.2819, 0.0875], ["Ta", "8b", 0.0833, 0.2521, 0.4973], ["O", "4a", 0, 0.2068, 0.4833], ["O", "8b", 0.0675, 0.4914, 0.7453], ["O", "8b", 0.0836, 0.0127, 0.2263], ["O", "8b", 0.1567, 0.317, 0.4776], ["O", "8b", 0.2503, 0.0204, 0.2961]], "starting_structure": "a measured one from the Crystallography Open Database"}, "defect_in_r²SCAN": {"supercell_vectors_Å": [[0.0, 0.0, -11.117], [0.0, 11.105, -5.558], [12.571, -2.776, 0.0]], "the_16_nearest_atoms_from_the_guest_by_charge_Å": {"+5": [["O", -0.05, -1.66, -0.23], ["O", 1.29, 0.62, 1.03], ["O", -1.1, 1.31, -0.6], ["O", 1.02, 0.36, -1.55], ["O", -1.1, -0.19, 1.58], ["O", 1.42, -2.55, -1.69], ["Bi", 0.01, 1.89, 2.91], ["Bi", 2.68, 2.3, -0.15], ["O", -3.41, 0.62, 0.71], ["Bi", 0.07, 1.85, -3.04], ["O", -2.92, -2.16, 0.64], ["Ta", -3.1, 1.99, -0.65], ["O", -1.05, -0.4, -3.57], ["Ta", -3.0, -0.8, 2.1], ["O", 1.28, 3.41, 1.05], ["O", 1.31, 3.17, -1.75]], "+4": [["O", -0.11, -1.65, -0.26], ["O", 1.31, 0.62, 1.05], ["O", -1.06, 1.38, -0.56], ["O", 1.06, 0.4, -1.56], ["O", -1.06, -0.2, 1.67], ["O", 1.45, -2.56, -1.69], ["Bi", 0.04, 1.89, 2.88], ["O", -3.39, 0.64, 0.73], ["Bi", 0.08, 1.85, -3.01], ["Bi", 2.72, 2.28, -0.17], ["O", -2.89, -2.15, 0.65], ["Ta", -2.94, -0.78, 2.11], ["Ta", -3.06, 2.0, -0.63], ["O", -1.02, -0.4, -3.56], ["O", 1.32, 3.41, 1.05], ["O", 1.33, 3.2, -1.73]], "+3, not settled": [["O", -0.21, -1.6, -0.3], ["O", 1.33, 0.67, 1.07], ["O", -1.01, 1.47, -0.56], ["O", 1.13, 0.45, -1.57], ["O", -1.02, -0.19, 1.78], ["Bi", 0.09, 1.87, 2.83], ["O", 1.52, -2.55, -1.68], ["Bi", 0.08, 1.84, -2.96], ["O", -3.35, 0.65, 0.74], ["Bi", 2.72, 2.24, -0.16], ["O", -2.85, -2.13, 0.68], ["Ta", -2.87, -0.75, 2.13], ["Ta", -2.99, 2.01, -0.61], ["O", -0.99, -0.39, -3.55], ["O", 1.37, 3.43, 1.06], ["O", -3.22, 0.58, -2.02]], "+2": [["O", 1.1, 1.05, 1.0], ["O", 0.99, -1.54, 0.66], ["O", -1.21, -0.26, 1.52], ["O", 0.96, 0.5, -1.64], ["O", -1.22, 1.45, -0.66], ["O", 1.12, -2.19, -2.0], ["Bi", -0.18, 2.17, 2.72], ["Bi", -0.16, 1.91, -2.97], ["Bi", 2.52, 2.54, -0.25], ["Bi", 2.38, -0.74, 2.6], ["O", -3.55, 0.81, 0.63], ["O", 3.47, -1.02, -0.9], ["Ta", -3.11, -0.61, 1.98], ["O", -3.15, -1.97, 0.51], ["Ta", -3.11, 2.12, -0.74], ["O", -1.23, -0.23, -3.65]], "+1": [["O", 1.14, 1.11, 1.03], ["O", 1.02, -1.5, 0.72], ["O", -1.2, 1.47, -0.66], ["O", -1.19, -0.19, 1.65], ["O", 1.09, 0.65, -1.64], ["O", 1.12, -2.11, -1.96], ["Bi", -0.13, 2.19, 2.65], ["Bi", 2.48, 2.5, -0.25], ["Bi", -0.13, 1.95, -2.94], ["Bi", 2.39, -0.67, 2.59], ["Ta", -3.04, -0.55, 2.01], ["O", -3.53, 0.86, 0.66], ["O", -3.11, -1.91, 0.53], ["O", 3.5, -0.94, -0.86], ["Bi", 2.28, -3.05, -0.31], ["O", -1.2, -0.18, -3.63]], "0": [["O", 1.23, 1.09, 1.11], ["O", 1.11, -1.49, 0.82], ["O", -1.18, -0.19, 1.66], ["O", 1.12, 0.71, -1.62], ["O", -1.19, 1.62, -0.64], ["O", 1.17, -2.07, -1.92], ["Bi", -0.07, 2.21, 2.6], ["Bi", 2.37, -0.59, 2.51], ["Bi", -0.11, 1.99, -2.89], ["Bi", 2.47, 2.5, -0.19], ["Ta", -3.01, -0.51, 2.03], ["O", -3.12, -1.88, 0.57], ["O", -3.51, 0.91, 0.69], ["O", 3.53, -0.9, -0.84], ["O", -1.17, -0.13, -3.58], ["Bi", 2.32, -2.99, -0.25]], "-1": [["O", 1.33, 1.02, 1.09], ["O", -1.16, -0.26, 1.74], ["O", -1.18, 1.63, -0.7], ["O", 1.14, 0.68, -1.71], ["O", 1.12, -1.66, 0.86], ["O", 1.2, -2.12, -1.95], ["Bi", -0.04, 2.12, 2.5], ["Bi", 2.39, -0.67, 2.44], ["Bi", 2.48, 2.43, -0.26], ["Bi", -0.11, 1.95, -2.95], ["Ta", -2.98, -0.55, 2.01], ["O", -3.49, 0.86, 0.65], ["O", -3.09, -1.92, 0.54], ["O", 3.53, -0.93, -0.85], ["Ta", -2.99, 2.17, -0.73], ["O", -1.16, -0.18, -3.62]]}}}, "notes": {"on all the methods": ["Charges from +5 to −3 were calculated, in a supercell of 112 atoms whose images lie 11.1 Å apart. There, at one mean-value k-point, away from Γ, VASP relaxed 160 defect structures with PBEsol, and then, with r²SCAN, the best at each charge that the defect held. A relaxation stops, often at its first step in the second functional, once it is predicted to gain under 4 meV more in the first or 8 meV in the second (16 after its first step), and that gain is counted. One that runs out of steps may have up to 50 meV left. The size correction (after Kumagai and Oba) uses a static permittivity of 66 to 85 by axis. Of the structures in PBEsol, 84 began from random distortions, at charges of +5, +4, +3, +2, +1, 0 and −1. Where PBEsol left other forms near the best there, the lowest few were relaxed in r²SCAN too. Last, seven in PBEsol began from the best structure of a nearby charge. That stage found no clearly lower state that is counted. Since the first supercell's size can decide between close structures, three more of them, at charges of +5, +4 and +3, were relaxed in r²SCAN in a larger one too. For the charge +3 such a structure lies 0.12 eV (3% of HSE06's gap) below the earlier choice there, and 0.03 eV below it in the first supercell. It takes that one's place in both cells. A structure that was replaced didn't go on to the hybrids, in which it could be the lower.", "Every value leaves out spin–orbit coupling, which in r²SCAN narrows the host's gap by 0.02 eV (1%).", "The host was relaxed with its symmetry kept. On a coarser k-mesh that both codes took, VASP's gap with the supercell's PAW files differs from our DFT code's in HSE06 by −0.061 eV (−1.6%), and in DD-RSH-CAM by −0.062 eV (−1.4%). The conduction-band bottom is set by our DFT code's gap, so depths below it from VASP's cells would change by as much against VASP's own.", "DD-RSH-CAM's share of exact exchange comes from the electronic permittivity in r²SCAN, and wasn't made self-consistent. Fitted to the screening in the random-phase approximation on r²SCAN's bands, its inverse range is 1.40 Å⁻¹.", "The search can still miss a lower structure. In 91 settled defects of a random sample, twelve further random starting structures at each charge that they held lowered the least energy at some Fermi level by over 0.1 eV in 11, in r²SCAN's first supercell. The median of those falls was 0.4 eV (17% of the gap), and the largest 1.9 eV. Counting unstable charges too, 27 of 424 states fell by over 0.1 eV. This record's values include no such further random structures.", "To scale any error here, 0.1 eV is 2.7% of this crystal's gap in HSE06. The tests and other runs of ours that the methods' notes cite mostly used earlier builds of the programs."], "on r²SCAN": ["Aligned by the mean electrostatic potential, HSE06's valence-band top lies 0.57 eV below r²SCAN's, and its conduction-band bottom 0.28 eV above r²SCAN's, whose gap is 2.92 eV with the supercell's settings. Unless it is said below, a deep level stays put while those edges move, so its depth changes by that edge's shift.", "With r²SCAN, VASP also relaxed the states that are stable or nearly so in a larger supercell, of 252 atoms whose images lie 15.1 Å apart, and corrected them likewise. That changed their energies by +0.05 eV at +5, +0.01 eV at +4, +0.02 eV at +3, +0.04 eV at +2, 0.00 eV at +1, 0.00 eV at 0 and −0.04 eV at −1. The results include those changes, while the structures and the relaxation that follows a capture are the first cell's. Any other charge takes the change of the nearest one that was repeated, or of that one's earlier structure where the larger cell chose another. Counting from the valence-band top, and with the structures that the larger cell chose, the first cell alone gave (+5/+4) at 0.64 eV; (+4/+3) at 1.15 eV; (+3/+2) at 1.33 eV; (+2/+1) at 1.99 eV; (+1/0) at 2.41 eV; (0/−1) at 3.12 eV.", "At a charge of −1, it has 5 O at 2.00 to 2.18 Å, where Bi had 5 O at 2.16 to 2.55 Å, and lies 0.5 Å off the site. At a charge of 0, with one unpaired electron and 83% of the atoms' spin on one Ru, it has 5 O at 1.98 to 2.11 Å, where Bi had 5 O at 2.16 to 2.55 Å, and lies 0.4 Å off the site. At a charge of +1, with two unpaired electrons and 78% of the atoms' spin on one Ru, it has 5 O at 1.90 to 2.07 Å, where Bi had 5 O at 2.16 to 2.55 Å, and lies 0.5 Å off the site. At a charge of +2, with three unpaired electrons and 68% of the atoms' spin on one Ru, it has 5 O at 1.82 to 2.01 Å, where Bi had 5 O at 2.16 to 2.55 Å, and lies 0.5 Å off the site. At a charge of +3, it has 5 O at 1.65 to 2.06 Å, where Bi had 5 O at 2.16 to 2.55 Å, and lies 0.6 Å off the site, and one O atom has moved 2.1 Å off its site.", "At a charge of +1 the defect can capture a hole from the valence-band top, which frees 1.96 eV. The atoms then move, by 3.2 amu^½ Å in mass-weighted distance, and give 0.76 eV to phonons, so the emission peaks at 1.19 eV. Of that relaxation, 0.29 eV is the correction for the cell's size, mostly for the ions' polarisation beyond it. The motion and its forces are only those within the cell. By the forces that set off that motion, the phonons' mean energy is 60 meV, and so the Huang–Rhys factor is 13. That makes the band 0.50 eV wide at half its height in the cold, and 0.56 eV at 300 K. The two states' parabolas cross 0.47 eV up, which is the classical barrier to capture without light. Any error in HSE06's gap passes into these energies. Stiff modes rule the phonons' mean energy, so the Huang–Rhys factor is a lower bound. This isn't the light of a transition within Ru's own d or f shells, which wasn't calculated. The hole is taken from its band's edge, though by this method it first traps itself in this crystal, by 0.61 eV, which would lower the zero-phonon line by as much. In our tests of an earlier version of this method in GaN, emission peaks were 0.15 to 0.9 eV too low, or 4 to 26% of its gap.", "Where Ru has a partly filled d or f shell, its levels are less sure, since r²SCAN misplaces such a shell. The spin isn't settled, since in the first supercell, with two unpaired electrons the charge of +3 lies only about 0.09 eV higher than with none. At a charge of +5 the correction for the cell's size is 0.0 eV. It takes the charge as a point, and hasn't been tested here at so high a charge, so what rests on that state is less sure than usual.", "O₂ is taken as no richer than at 1000 K and 1 bar, and all else is at 0 K. With the Fermi level less than 1.20 eV above the valence-band top its energy is below zero, so it would form until it had pushed the Fermi level back.", "By this method, the last hole at a charge of +5 is bound hardly more deeply, if at all, than one that traps itself in the perfect crystal, which gains 0.61 eV with its self-interaction avoided. So it may belong or pass to the host, and that charge may not be stable. The charge +3 is stable by only 0.10 eV, which is within this method's error, so it may not be stable at all. Its structure at a charge of +5 and +4 isn't described here, and may differ by bonds that are broken or made. In such a compound of Bi and Ta, HSE06's gap may be too wide as well as too narrow, and the levels' depths err with it. The edges' error also passes into the formation energies of charged states, and of those with a shallow or localised carrier.", "The chemical potentials rest on energies at 0 K in r²SCAN, by our DFT code, of the elements, the host and any competing phases, each relaxed within its symmetry and searched for lower magnetic states in small cells. Those phases were picked from lists of known and predicted crystals by earlier calculations and learned potentials' estimates, so one may have been missed. Unmeasured cells that seem to be only the host with a little of the guest weren't counted.", "No charge more positive than +5 was calculated, though it may reach one, so a level may be missing, and the formation energy too high.", "Only the nearest neighbours are listed, so longer bonds may be left out."], "on HSE06": ["Our DFT code then relaxed the perfect cell and eleven of the defect's structures in HSE06, on the same lattice. The perfect cell's atoms moved by up to 0.07 Å, which gained 0.29 eV, and the defect's structures were given the same moves beforehand. The valence-band top and the gap of 3.76 eV are HSE06's by our DFT code for the crystal's own cell, whose atoms were relaxed likewise, but on a k-mesh and with its symmetry kept. That narrowed the gap by 0.01 eV.", "At each structure's end our DFT code searched for a lower electronic state, with the net spin free. The atoms were held in that search, so it can miss a state that is lower only once they have moved. For the states that count it found none more than 0.03 eV lower.", "At a charge of +5 the defect was also relaxed from the structure and spin that it has in DD-RSH-CAM, which gave the state that counts, whose gain on relaxing is from there. At a charge of +3 the defect was also relaxed from the structure and spin that it has in DD-RSH-CAM, which gave no clearly lower state that it holds tightly.", "With r²SCAN, VASP also relaxed the states that are stable or nearly so in a larger supercell, of 252 atoms whose images lie 15.1 Å apart, and corrected them likewise. That changed their energies by +0.05 eV at +5, +0.01 eV at +4, +0.02 eV at +3, +0.04 eV at +2, 0.00 eV at +1, 0.00 eV at 0 and −0.04 eV at −1. HSE06 wasn't run in that cell, and its energies at those charges are given the same changes. Any other charge takes the change of the nearest one that was repeated, or of that one's earlier structure where the larger cell chose another.", "As the Fermi level rises through the gap, the defect's charge goes from +5 to +4, then +3, then +2, then +1, then 0, then −1. (+5/+4) lies 0.22 eV above the valence-band top and 3.54 eV below the conduction-band bottom. (+4/+3) lies 0.79 eV above the valence-band top and 2.96 eV below the conduction-band bottom. (+3/+2) lies 1.39 eV above the valence-band top and 2.37 eV below the conduction-band bottom. (+2/+1) lies 1.72 eV above the valence-band top and 2.04 eV below the conduction-band bottom. (+1/0) lies 2.20 eV above the valence-band top and 1.56 eV below the conduction-band bottom. (0/−1) lies 2.98 eV above the valence-band top and 0.77 eV below the conduction-band bottom.", "Counting from the valence-band top, the study from r²SCAN's energies, in HSE06's gap of 3.77 eV on r²SCAN's structure, has (+5/+4) at 0.60 eV; (+4/+3) at 1.16 eV; (+3/+2) at 1.35 eV; (+2/+1) at 1.96 eV; (+1/0) at 2.40 eV; (0/−1) at 3.08 eV.", "At a charge of −1, it has 5 O at 1.99 to 2.17 Å, where Bi had 5 O at 2.12 to 2.57 Å, and lies 0.5 Å off the site. At a charge of 0, with one unpaired electron and 81% of the atoms' spin on one Ru, it has 5 O at 1.96 to 2.10 Å, where Bi had 5 O at 2.12 to 2.57 Å, and lies 0.4 Å off the site. At a charge of +1, with two unpaired electrons and 74% of the atoms' spin on one Ru, it has 5 O at 1.86 to 2.06 Å, where Bi had 5 O at 2.12 to 2.57 Å, and lies 0.4 Å off the site. At a charge of +2, with three unpaired electrons and 64% of the atoms' spin on one Ru, it has 5 O at 1.78 to 2.01 Å, where Bi had 5 O at 2.12 to 2.57 Å, and lies 0.5 Å off the site. At a charge of +3, it has 5 O at 1.62 to 2.03 Å, where Bi had 5 O at 2.12 to 2.57 Å, and lies 0.6 Å off the site, and one O atom has moved 2.2 Å off its site.", "The defect's own relaxation in HSE06 gained 0.28 eV at +5, 0.26 eV at +4, 0.20 eV at +3, 0.09 eV at +2, 0.06 eV at +1, 0.05 eV at 0 and 0.08 eV at −1.", "At a charge of +2 the defect can capture an electron from the conduction-band bottom, which frees 2.04 eV. The atoms then move, by 3.5 amu^½ Å in mass-weighted distance, and give 0.82 eV to phonons, so the emission peaks at 1.22 eV. Of that relaxation, 0.29 eV is the correction for the cell's size, mostly for the ions' polarisation beyond it. The motion and its forces are only those within the cell. By the forces that set off that motion, the phonons' mean energy is 74 meV. That makes the band 0.58 eV wide at half its height in the cold, and 0.61 eV at 300 K. The two states' parabolas cross 0.46 eV up, which is the classical barrier to capture without light. Any error in HSE06's gap passes into these energies. Stiff modes rule the phonons' mean energy, and far softer ones the atoms' motion, so that Huang–Rhys factor can't be trusted. This isn't the light of a transition within Ru's own d or f shells, which wasn't calculated. This hybrid's light, as it's calculated here, wasn't checked against measurement.", "Where Ru has a partly filled d or f shell, its levels are less sure, since its starting structures and spins come from semilocal functionals, and a hybrid too can misplace such a shell. That near the valence-band top, and at so high a charge, (+5/+4) may not lie in the gap at all, given the error of the correction for the cell's size. At a charge of +5 the correction for the cell's size is 0.5 eV. It takes the charge as a point, and hasn't been tested here at so high a charge, so what rests on that state is less sure than usual.", "In the study in r²SCAN, the last hole at a charge of +5 is bound hardly more deeply, if at all, than one that traps itself in the perfect crystal, which gains 0.61 eV with its self-interaction avoided. So it may belong or pass to the host, and that charge may not be stable. In such a compound of Bi and Ta, HSE06's gap may be too wide as well as too narrow, and the levels' depths err with it.", "Only the nearest neighbours are listed, so longer bonds may be left out."], "on DD-RSH-CAM": ["Our DFT code then relaxed the perfect cell and nine of the defect's structures in DD-RSH-CAM, on the same lattice. The perfect cell's atoms moved by up to 0.13 Å, which gained 1.06 eV, and the defect's structures were given the same moves beforehand. The valence-band top and the gap of 4.43 eV are DD-RSH-CAM's by our DFT code for the crystal's own cell, whose atoms were relaxed likewise, but on a k-mesh and with its symmetry kept. That narrowed the gap by 0.03 eV. DD-RSH-CAM's share of exact exchange falls from 100% at short range to 19% at long range, which is the inverse of the crystal's electronic permittivity, and is half way between at 0.3 Å. Where a band edge is made of d levels whose shell isn't full, DD-RSH-CAM's gap can be far too wide: by 1 to 3 eV in the monoxides from MnO to NiO (Liu et al., 2020, J. Phys.: Condens. Matter 32, 015502). In our tests it is 0.7 eV too wide in TiO₂, whose shell is empty, and in LiCoO₂, whose cobalt has no moment, it is 6.5 eV where HSE06 gives 4.2.", "At each structure's end our DFT code searched for a lower electronic state, with the net spin free. The atoms were held in that search, so it can miss a state that is lower only once they have moved. At a charge of −1 that search didn't finish.", "With r²SCAN, VASP also relaxed the states that are stable or nearly so in a larger supercell, of 252 atoms whose images lie 15.1 Å apart, and corrected them likewise. That changed their energies by +0.05 eV at +5, +0.01 eV at +4, +0.02 eV at +3, +0.04 eV at +2, 0.00 eV at +1, 0.00 eV at 0 and −0.04 eV at −1. DD-RSH-CAM wasn't run in that cell, and its energies at those charges are given the same changes. Any other charge takes the change of the nearest one that was repeated, or of that one's earlier structure where the larger cell chose another.", "Its levels in DD-RSH-CAM aren't settled, since not every run finished soundly.", "Counting from the valence-band top, the study from r²SCAN's energies, in HSE06's gap of 3.8 eV, has (+5/+4) at 0.60 eV; (+4/+3) at 1.16 eV; (+3/+2) at 1.35 eV; (+2/+1) at 1.96 eV; (+1/0) at 2.40 eV; (0/−1) at 3.08 eV. That puts (+5/+4) 3.17 eV, (+4/+3) 2.61 eV, (+3/+2) 2.41 eV, (+2/+1) 1.81 eV, (+1/0) 1.36 eV and (0/−1) 0.69 eV below HSE06's conduction-band bottom.", "These further numbers aren't settled. By DD-RSH-CAM's own states, at +5, +3, +2, +1, 0 and −1, (+5/+3) lies 0.84 eV above the valence-band top, (+3/+2) lies 1.57 eV above the valence-band top, (+2/+1) lies 2.03 eV above the valence-band top, (+1/0) lies 1.93 eV below the conduction-band bottom and (0/−1) lies 1.13 eV below the conduction-band bottom."]}, "run_times": ["HSE06 single point, with a search for lower states, in our DFT code, 2 runs (112 atoms): 852 to 2,408 s each on 8 vCPUs (AMD EPYC).", "HSE06 relaxation, with a search for lower states, in our DFT code, 12 runs (112 atoms): 1,200 to 10,300 s each on 8 vCPUs (AMD EPYC, Intel Xeon).", "HSE06 band edges of the host in our DFT code (28 atoms): 61 s on 16 vCPUs (AMD EPYC).", "HSE06 relaxation of the host's own cell in our DFT code (28 atoms): 318 s on 8 vCPUs (AMD EPYC).", "HSE06 band edges of the host in our DFT code (28 atoms): 111 s on 8 vCPUs (AMD EPYC).", "DD-RSH-CAM single point, with a search for lower states, in our DFT code (112 atoms): 1,713 s on 8 vCPUs (AMD EPYC).", "DD-RSH-CAM relaxation, with a search for lower states, in our DFT code, 9 runs (112 atoms): 2,359 to 26,675 s each on 8 vCPUs (AMD EPYC, Intel Xeon).", "DD-RSH-CAM band edges of the host in our DFT code (28 atoms): 129 s on 16 vCPUs (AMD EPYC).", "DD-RSH-CAM relaxation of the host's own cell in our DFT code (28 atoms): 524 s on 8 vCPUs (AMD EPYC).", "DD-RSH-CAM band edges of the host in our DFT code (28 atoms): 783 s on 8 vCPUs (Intel Xeon).", "DD-RSH-CAM relaxation, with a search for lower states, in our DFT code, which ended unfinished: 21,604 s on 8 vCPUs (Intel Xeon).", "DD-RSH-CAM relaxation, with a search for lower states, in our DFT code, in which at least one calculation stopped for want of memory (112 atoms): 10,023 s on 8 vCPUs (Intel Xeon).", "HSE06 single point of a reference in our DFT code, 2 runs (2 atoms): 30 to 45 s each on 8 vCPUs (AMD EPYC).", "r²SCAN single point, with a search for lower states, in our DFT code, 8 runs (112 atoms): 195 to 859 s each on 8 vCPUs (AMD EPYC, Intel Xeon).", "r²SCAN single point of a reference in our DFT code, 2 runs (2 atoms): 5 to 10 s each on 8 vCPUs (AMD EPYC).", "G₀W₀ of the host in our DFT code (28 atoms): 226 s on 16 vCPUs (AMD EPYC).", "G₀W₀ of a doped supercell in our DFT code, 3 runs (112 atoms): 158 to 179 s each on 16 vCPUs (AMD EPYC)."]}